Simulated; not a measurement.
{"formula": "Cu2MgGeTe4", "space_group": "I-42m", "property": "point defect", "of": {"defect": "Zn on Cu's site"}, "method": {"name": "HSE06 supercell at one k-point, with the atoms held where r²SCAN+rVV10 left them after a search in PBEsol, and corrected for its size", "program": "VASP 6.6.1, with our DFT code for the band gap and the permittivities, and pydefect 0.10.1 for the correction", "known_error": "Twenty donors' levels were 0.13 eV from measured ones on average, but the eight deeper than 0.1 eV were 0.3 off and the worst 1.2."}, "notes": ["Only the nearest neighbours are listed, so longer bonds may be left out.", "A shallow level's depth isn't the hybrid's own, since the model takes its mass and permittivity from the study in r²SCAN.", "The remaining notes are on the crystal's structure and ground state.", "The ground state's two gaps alone don't show whether spin–orbit coupling has inverted the bands.", "r²SCAN+rVV10 puts Cu's and Ag's filled d levels too high, so such a compound's gap is typically 0.6 to 1.1 eV too narrow, and can close.", "With spin–orbit coupling a gap in r²SCAN+rVV10 is usually too narrow, unless the bands are inverted, so it needn't be nearer the real one than the gap without."], "caution": "Some of these results are doubtful; see the notes after them.", "values": {"host_band_gap_eV": 0.88, "stable_charges": [1, 0], "transition_levels": [{"charges": "+1/0", "above_valence_band_eV": 0.85, "below_conduction_band_eV": 0.03, "kind": "shallow donor"}]}, "structure": {"cell": {"a": 6.142, "c": 11.887}, "sites": [["Cu", "4d", 0, 0.5, 0.25], ["Mg", "2a", 0, 0, 0], ["Ge", "2b", 0, 0, 0.5], ["Te", "8i", 0.2379, 0.2379, 0.3636]], "relaxed_in": "r²SCAN+rVV10", "starting_structure": "a calculated one from the Alexandria database"}, "ground_state": {"method": "r²SCAN+rVV10", "program": "our DFT code", "energy_above_hull_meV_per_atom": 31, "magnetic_order": "none"}, "notes_on_the_results": {"notes": ["Charges from +1 to −1 were calculated, in a supercell of 48 atoms whose images lie 11.4 Å apart. There, at one mean-value k-point, away from Γ, VASP relaxed ten defect structures with PBEsol, and then, with r²SCAN+rVV10, the best at each charge that the defect held. A relaxation stops, often at its first step in the second functional, once it is predicted to gain under 4 meV more in the first or 8 meV in the second, and that gain is counted. One that runs out of steps may have up to 50 meV left. The size correction (after Kumagai and Oba) uses a static permittivity of 11.1 to 12.3 by axis, from our DFT code's perturbation theory with r²SCAN. That functional gives this crystal a direct gap of only 0.43 eV, so the permittivity is a rough one, from a coarse k-mesh that avoids the points of high symmetry.", "VASP then ran HSE06 on two of the defect's structures and on the perfect cell, with the atoms held. Those are the states that were stable in r²SCAN or might become so, and the hybrid hasn't tested any other charge. The valence-band top is the perfect cell's highest level, moved by r²SCAN's step from its k-point to the true top, and the gap of 0.9 eV is HSE06's by our DFT code. These values leave out spin–orbit coupling, which narrows the ground state's gap by 0.15 eV.", "As the Fermi level rises through the gap, the defect's charge goes from +1 to 0. (+1/0) is shallow: no deeper state of its electron was found, and a hydrogen-like model with a calculated band mass of 0.31 free-electron masses binds it by roughly 0.032 eV. No negative state was found to be stable in the gap.", "Counting from the valence-band top, the study from r²SCAN+rVV10's energies, in the same gap, has (+1/0) shallow, about 0.032 eV from the conduction-band bottom by a hydrogen-like model.", "At a charge of +1, it has 4 Te at 2.65 Å, where Cu had 4 Te at 2.56 Å.", "In HSE06 some of the charge is in a band at a charge of 0, so that state is left out.", "At a charge of −1 the extra electrons spread widely from each of the search's usual starting structures that settled in PBEsol, whose conduction band lies too low. So four distorted starting structures were relaxed again at a k-point where that band lies 0.22 eV higher. None gave a settled structure with those electrons localised in the gap. A DX centre isn't ruled out.", "These further numbers aren't settled. A state at a charge of 0 isn't counted, since some of the charge is in a band. If it is counted, then by HSE06's own states, at +1 and 0, (+1/0) lies 0.13 eV inside the conduction band. The energy of so spread an electron depends on the cell. At its one k-point, the perfect crystal's lowest empty level lies 0.38 eV above the conduction-band bottom, and the electron gains up to 0.10 eV by exchange with itself."]}, "run_times": {"this_property": ["Our DFT code, r²SCAN single point, 2 runs (8 atoms): 12 s (75 k-points) and 17 s (200 k-points) on 4 vCPUs (Intel Xeon 6975P-C).", "Our DFT code, r²SCAN single point with band energies, 3 runs (8 atoms): from 18 s (75 k-points, bands at 4 k-points) to 72 s (5×5×5 k-mesh, bands at 70 k-points) on 4 vCPUs, summing to 1.9 min.", "Our DFT code, HSE06 single point with band energies (8 atoms, 75 k-points, bands at 2 k-points): 58 s on 16 vCPUs (AMD EPYC).", "Our DFT code, HSE06 single point (8 atoms, 75 k-points): 30 s on 16 vCPUs (AMD EPYC).", "Our DFT code, r²SCAN DFPT permittivity and Born charges with their ground state (8 atoms, 32 k-points): 7.1 min on 4 vCPUs (Intel Xeon 6975P-C).", "Our DFT code, r²SCAN DFPT Γ-point phonons with their ground state (8 atoms, 32 k-points): 16 min on 4 vCPUs (AMD EPYC 9R45).", "pydefect, finite-size charge corrections, 10 runs: 2 to 4 s each on 4 vCPUs (AMD EPYC), summing to 27 s.", "Its runs, timed or not, include those on the perfect crystal, and the semilocal search for the defect's structures."]}}